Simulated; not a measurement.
{"formula": "CaNi3(P2O7)2", "space_group": "P2_1/c", "property": "magnetic ground state among collinear orders", "method": {"name": "r²SCAN+U (U = 2.4 eV on Ni)", "program": "dft", "known_error": "On oxides and halides with a U in our tests, it told rightly whether a magnet has a net moment or is an antiferromagnet in 158 of 184, missed measured ordered moments by 0.3 μB on average, and gave an order to 10 of 11 that really have none. Its competing phases and elements may have used one too. Put on one zero, their energies agreed within 0.13 meV per atom in nine of ten, but about one magnetic run in fifty ended in another state."}, "notes": ["The moments are spins alone, and a site's is that within a sphere whose radius is about 0.4 of its atom's shortest bond.", "A label such as Ni1 counts that element's sites, in the structure's order.", "In our tests on oxides of divalent Mn or Ni, the gap in r²SCAN with a U was mostly too narrow, by up to 1.8 eV."], "caution": "Some of these results are doubtful; see the notes after them.", "values": {"magnetic_order": "antiferromagnetic", "kind_of_order_is_decided_in_this_method": true, "net_moment_μB_per_formula_unit": 0.0, "site_moments_μB": {"Ni1": [1.73, -1.73], "Ni2": [1.74, -1.74], "O4": [0.04, -0.04], "O6": [0.05, -0.05], "O7": [0.05, -0.05]}, "list_of_orders": [{"order": "the ground state's order (spins opposed in none of the Ni1–Ni2 pairs at 3.10 Å, all at 4.70 Å and none of the Ni2–Ni2 pairs at 5.18 Å)", "energy_meV_per_magnetic_atom": -2.0}, {"order": "spins opposed in none of the Ni1–Ni2 pairs at 3.10 Å, none at 4.70 Å and all of the Ni2–Ni2 pairs at 5.18 Å", "energy_meV_per_magnetic_atom": -1.4}, {"order": "spins opposed in none of the Ni1–Ni2 pairs at 3.10 Å, all at 4.70 Å and all of the Ni2–Ni2 pairs at 5.18 Å", "energy_meV_per_magnetic_atom": -0.9}, {"order": "parallel spins", "energy_meV_per_magnetic_atom": 0}, {"order": "spins opposed in all of the Ni1–Ni2 pairs at 3.10 Å, all at 4.70 Å and none of the Ni2–Ni2 pairs at 5.18 Å", "energy_meV_per_magnetic_atom": 0.0}]}, "structure": {"cell": {"a": 7.323, "b": 7.58, "c": 9.396, "beta": 111.93}, "sites": [["Ca", "2a", 0, 0, 0], ["Ni", "2b", 0.5, 0, 0], ["Ni", "4e", 0.3154, 0.1272, 0.4751], ["P", "4e", 0.0968, 0.0663, 0.7029], ["P", "4e", 0.3802, 0.7049, 0.1915], ["O", "4e", 0.1093, 0.5262, 0.8054], ["O", "4e", 0.1212, 0.1934, 0.5873], ["O", "4e", 0.173, 0.623, 0.1749], ["O", "4e", 0.2269, 0.1196, 0.8693], ["O", "4e", 0.3307, 0.6212, 0.6065], ["O", "4e", 0.4713, 0.5765, 0.1125], ["O", "4e", 0.4903, 0.7133, 0.3643]], "relaxed_in": "r²SCAN+U (U = 2.4 eV on Ni)", "starting_structure": "a calculated one from the Materials Project"}, "ground_state": {"method": "r²SCAN+U", "program": "dft", "energy_above_hull_meV_per_atom": 0}, "notes_on_the_results": {"notes": ["By their coarse meshes of k-points, the list's energies can be several meV off.", "Spins are parallel out to 3.21 Å, and opposed in all of the Ni1–Ni2 pairs at 4.70 Å and in none at 4.92 Å. The spins form alternating (001) layers, 4.4 Å apart.", "This is the lowest state found from 19 collinear starts. The list's distances and energies, per Ni, are from rougher runs with fewer k-points, on the structure relaxed from parallel spins. With the full k-points, and relaxed only where that promised a gain, this state lies 2.0 meV per Ni below parallel spins. Relaxing this order promised next to no gain, so its structure is the one to which the parallel start relaxed. The list leaves out further states, from −0.7 up."]}}